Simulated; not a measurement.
{"formula": "Bi12SiO20", "space_group": "I23", "property": "the elastic constants, and the bulk, shear and Young's moduli", "method": {"name": "small strains, starting from the crystal as relaxed in RPBE", "program": "our DFT code", "run_in": "RPBE", "as_run": ["Our DFT code strained the relaxed crystal, in RPBE."], "in_general": "The cell is strained slightly along each independent direction, its atoms are relaxed, and the elastic constants are read from the stresses, in the ground state's own method and magnetic order. The moduli are Hill's means for a dense polycrystal at 0 K. They say how a perfect crystal gives at first, and nothing of when it yields or breaks. Our DFT code, VASP or ABINIT gives the forces and stresses, and our own scripts fit the constants to them. Outside our DFT code they also relax the atoms, and they correct VASP's stress for its cutoff."}, "notes": ["Our DFT code strained the relaxed crystal, in RPBE."], "caution": "Some of these results are doubtful; see the notes after them.", "values": {"bulk_modulus_in_GPa": null, "shear_modulus_in_GPa": null, "Young's_modulus_in_GPa": null}, "structure": {"cell": {"a": 10.454}, "sites": [["Bi", "24f", 0.0186, 0.1787, 0.3164], ["Si", "2a", 0, 0, 0], ["O", "8c", 0.1975, 0.1975, 0.1975], ["O", "8c", 0.4071, 0.4071, 0.4071], ["O", "24f", 0.0127, 0.3677, 0.7441]], "relaxed_in": "RPBE", "starting_structure": "a measured one from the Crystallography Open Database"}, "notes_on_the_results": {"notes": ["Stiffness: a strain of about 1% moves atoms by up to 0.17 Å, too far for the stresses to be taken as linear in it, so there are no reliable elastic constants. The crystal is very soft along that motion, or unstable. Atoms of the site O2 move furthest, one of them roughly along [102], under the strain ε₃ = +1%, ε₆ = −1.5%.", "A linear fit to the stresses all the same gives, in GPa, C₁₁ = 70.2, C₁₂ = 14.8, C₄₄ = 2.6 (atoms relaxed under strains of about 1%). Hill's mean of those gives a bulk modulus of 33.3 GPa and a shear modulus of 8.3 GPa. These numbers may be far off, and don't count as results."]}, "run_times": {"this_calculation": ["Our DFT code, RPBE relaxation in a fixed cell for the elastic constants, 2 runs (33 atoms, 32 k-points): 68 s (8 steps) and 3.7 min (16 steps) on 16 vCPUs."]}}